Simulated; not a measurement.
{"formula": "TiIrP", "space_group": "Pnma", "property": "electric field gradients and quadrupole couplings", "method": {"name": "r²SCAN", "program": "dft", "known_error": "These runs use's own PAW data, which differ from the ground state's."}, "notes": ["The gradients are for atoms at rest. Vzz is the tensor's principal value of largest size. A coupling is the size of eQVzz/h, for the isotope's tabulated quadrupole moment Q (Stone, IAEA, INDC(NDS)-0833, 2021).", "Spin–orbit coupling is left out, which can move the gradients at and beside Ir. In our tests it moved some heavy elements' by next to nothing, and Bi's in Bi₂Se₃ by over half."], "caution": "Some of these results are doubtful; see the notes after them.", "structure": {"cell": {"a": 6.268, "b": 3.716, "c": 7.133}, "sites": [["Ti", "4c", 0.0265, 0.25, 0.1728], ["Ir", "4c", 0.1458, 0.25, 0.566], ["P", "4c", 0.2565, 0.25, 0.8769]], "relaxed_in": "r²SCAN", "starting_structure": "a calculated one, made by putting other elements into a structure from the Materials Project or the Crystallography Open Database and relaxing it with the learned potential PET-OMat"}, "values": {"sites": {"Ti": {"Vzz_1e21_V_per_m2": -2.59, "asymmetry": 0.14, "isotope": "49Ti", "quadrupole_coupling_size_MHz": 15.5, "highest_NQR_line_MHz": 3.31}, "Ir": {"Vzz_1e21_V_per_m2": 3.98, "asymmetry": 0.92, "Vzz_axis": "along a", "isotope": "191Ir", "quadrupole_coupling_size_MHz": 78.5, "highest_NQR_line_MHz": 44.4}, "P": {"Vzz_1e21_V_per_m2": 1.1, "asymmetry": 0.09}}}, "ground_state": {"method": "r²SCAN", "program": "dft", "energy_above_hull_meV_per_atom": 0, "magnetic_order": "none"}, "notes_on_the_results": {"notes": ["By Löwdin's projections in the DFT code, Ir's d orbitals hold 8.12 electrons, and dxy + dx²−y² − (dxz + dyz)/2 − dz² is −0.02, with z along the axis of Vzz. These counts move charge from anions to cations, so they compare only between sites with like neighbours, and to about 0.03 electron. A positive imbalance makes Vzz more positive, but uneven p orbitals, which aren't counted, often outweigh it.", "The gradient at Ir is less sure than the known error says.", "At Ti and P, a coarser mesh of k-points may change the gradient by up to a quarter, or by 0.04 × 10²¹ V/m² where it is small.", "Where the asymmetry is near 1, Vzz's sign and axis say little."]}, "run_times": {"this_property": ["r²SCAN single point with electric field gradients (12 atoms, 1,120 k-points): 1.7 min on 4 vCPUs (Intel Xeon).", "r²SCAN single point with electric field gradients on a coarser k-mesh as a check (12 atoms, 540 k-points): 17 s on 4 vCPUs (Intel Xeon).", "r²SCAN single point (12 atoms, 540 k-points): 35 s on 4 vCPUs (AMD EPYC).", "Together these used 10 vCPU-minutes."]}}